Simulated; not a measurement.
{"formula": "Mg2UMoO6", "space_group": "R3", "property": "Bader charges", "method": {"name": "r²SCAN+U (U = 1 eV on uranium and 2.7 eV on Mo), with Bader's analysis of the density", "program": "our DFT code", "known_error": "In our tests on over 100 crystals, our DFT code's and VASP's mean charges of an element differed by 0.01 e in the median, and by about 0.3 e at most, in perchlorates, where our DFT code's match a calculation with all the electrons."}, "notes": ["A Bader charge is not an oxidation state: in a salt it's usually smaller, and in an alloy it also counts how the atoms share the space.", "Our own script averages the atoms' charges, and gives any maximum of the density on a bond between two like atoms of a non-metal or metalloid to those atoms.", "The values leave out spin–orbit coupling.", "The remaining notes are on the crystal's structure and ground state.", "The ground state's moments on uranium are the spins alone, without the orbital moments that spin–orbit coupling brings. The real moments on uranium, and their order, may be quite different, or they may vanish.", "The gap in r²SCAN+U may be too narrow, but a U on Mo or W can also open a gap in a crystal that is really a metal.", "r²SCAN+U can choose the wrong magnetic order, or give one to a crystal that really has none."], "structure": {"cell": {"a": 5.373, "c": 14.412}, "sites": [["Mg", "3a", 0, 0, 0], ["Mg", "3a", 0, 0, 0.4986], ["U", "3a", 0, 0, 0.2078], ["Mo", "3a", 0, 0, 0.7044], ["O", "9b", 0.0049, 0.7003, 0.1077], ["O", "9b", 0.0111, 0.3046, 0.6079]], "relaxed_in": "r²SCAN+U (U = 1 eV on uranium and 2.7 eV on Mo)", "starting_structure": "a calculated one from the Alexandria database"}, "values": {"mean_charges_e": {"Mg": 1.76, "U": 2.79, "Mo": 1.99, "O": -1.38}, "mean_basin_volumes_Å3": {"Mg": 4.8, "U": 15.4, "Mo": 12.7, "O": 13.7}}, "ground_state": {"method": "r²SCAN+U", "program": "our DFT code", "energy_above_hull_meV_per_atom": 43, "magnetic_order": "ferromagnetic"}, "run_times": {"this_property": ["Our DFT code, r²SCAN+U single point with Bader charges (10 atoms, 8×8×8 k-mesh, spin-polarised): 37 s on 16 vCPUs (Intel Xeon)."]}}